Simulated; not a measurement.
{"formula": "MgV2O6", "space_group": "Amm2", "property": "relaxed structure and formation energy", "method": {"name": "r²SCAN", "program": "our DFT code", "known_error": "On oxides and halides in our tests, it missed measured formation enthalpies by 0.07 eV per atom and volumes by 1% on average. Its competing phases and elements may have used one too. Put on one zero, their energies agreed within 0.13 meV per atom in nine of ten, but about one magnetic run in fifty ended in another state."}, "notes": ["A learned potential took the relaxation's first steps, and DFT finished it. No distortion of lower symmetry was looked for, except any that an order of spins or orbitals brings, so the crystal may be unstable against one.", "The hull is built from a list of measured and predicted phases of these elements, in the same method. Most of those were relaxed by a learned potential and then loosely by DFT, which in a few left the potential's cell as it was.", "In our tests the cohesive energies of 22 transition metals missed by 0.4 eV per atom on average, and a compound carries its elements' errors in proportion.", "A label such as V1 counts that element's sites, in the structure's order.", "The formation energy is relative to hcp Mg, bcc V and O₂ molecules.", "In our tests on thirteen oxides of pentavalent V, the gap in r²SCAN was from 13% narrower than the measured one to 30% wider, and more often wider."], "caution": "Some of these results are doubtful; see the notes after them.", "structure": {"cell": {"a": 5.134, "b": 5.42, "c": 9.587}, "sites": [["Mg", "2a", 0, 0, 0], ["V", "2a", 0, 0, 0.3756], ["V", "2b", 0.5, 0, 0.4986], ["O", "2a", 0, 0, 0.205], ["O", "2b", 0.5, 0, 0.6624], ["O", "8f", 0.2426, 0.2228, 0.44]], "relaxed_in": "r²SCAN", "before_relaxation": {"source": "a calculated one from the Materials Project", "space_group": "Amm2", "cell": {"a": 5.224, "b": 5.461, "c": 9.888}, "sites": [["Mg", "2a", 0, 0, 0], ["V", "2a", 0, 0, 0.3705], ["V", "2b", 0.5, 0, 0.4914], ["O", "2a", 0, 0, 0.2014], ["O", "2b", 0.5, 0, 0.6541], ["O", "8f", 0.2412, 0.2248, 0.4339]]}}, "values": {"formation_energy_eV_per_atom": -2.595, "energy_above_hull_meV_per_atom": 81, "cohesive_energy_eV_per_atom": 5.72, "band_gap_eV": 2.36, "gap_is_direct": false, "least_direct_gap_eV": 2.38, "density_g_per_cm3": 2.77, "volume_Å3_per_atom": 14.82, "magnetic_order": "none", "dimensions_of_bonding": 3, "is_polar": true, "nearest_neighbours_Å": {"V–O": 1.57, "Mg–O": 1.97}, "neighbours": {"Mg": "5 O (1 at 1.97 and 4 at 2.03 Å) [MgO₅ square pyramid]", "V1": "5 O (1 at 1.64 and 4 at 1.84 Å) [VO₅ square pyramid]", "V2": "5 O (1 at 1.57 and 4 at 1.88 Å) [VO₅ square pyramid]", "O1": "1 V at 1.64 Å and 1 Mg at 1.97 Å", "O2": "1 V at 1.57 Å", "O3": "2 V at 1.84 and 1.88 Å and 1 Mg at 2.03 Å"}, "shortest_distances_of_other_pairs_Å": {"V–V": 2.82, "Mg–V": 2.96}, "lowest_mixture_of_other_formulas": [{"formula": "Mg2V2O7", "space_group": "P2_1/c", "share_of_atoms": 0.611, "formation_energy_eV_per_atom": -2.782, "structure_is_from": "the Materials Project"}, {"formula": "V2O5", "space_group": "P4/nmm", "share_of_atoms": 0.389, "formation_energy_eV_per_atom": -2.475, "structure_is_from": "our own calculations"}], "energy_above_that_mixture_meV_per_atom": 68}, "measured": ["Measured on Mg(VO3)2 (C2/m): formation enthalpy -526.19 kcal/mol (298 K).", "Measured on MgV2O6 (C2/m): formation enthalpy -2200.5 kJ/mol (298 K).", "Measured on MgV2O6 (C2/m): formation enthalpy -2.5431 eV/atom (298 K).", "Measured on MgV2O6 (C2/m): volume 11.28 Å³/atom (diffraction)."], "repeats": [{"of": "relaxation and ground state", "report": ["VASP relaxed MgV₂O₆ again in r²SCAN, from our DFT code's structure but with its own starting spins, with VASP's own PAW files and energies of the elements. Our DFT code's values are in brackets.", "It has space group Amm2, with a = 5.132 Å (5.134 Å), b = 5.415 Å (5.420 Å), c = 9.575 Å (9.587 Å), and no atom shifted by more than 0.004 Å within the cell.", "Formation energy: −2.611 eV per atom (−2.595).", "Volume: 14.79 Å³ per atom (14.82).", "Gap: 2.34 eV (2.36)."], "run_times": {"this_calculation": ["The learned potential PET-OMat, finite-difference Hessian to precondition DFT's relaxation (9 atoms): 11 s on 4 vCPUs (AMD EPYC)."]}}], "notes_on_the_results": {"notes": ["The crystal lies 81 meV per atom above another structure of this formula, one built by analogy with a form of NiV₂O₆, in space group C2/c. That structure has a formation energy of −2.676 eV per atom and 13.5 Å³ per atom, and is listed with 18 atoms in its primitive cell. On its own mesh of k-points, that structure's gap is 3.2 eV in r²SCAN.", "The V₂O₅ in the mixture lies 9 meV per atom below a measured form, which is in space group Pmmn (COD 2020756).", "Another structure of this formula, a measured one (COD 1522587) in space group C2/m, lies 68 meV per atom below the crystal.", "No moments survive from a start with parallel spins.", "The band gap is indirect, from the zone-boundary point k = (0, 0, 1) to Γ. The least direct gap lies at Γ. Here k is in the reciprocal axes of the conventional cell."]}, "run_times": {"relaxation_and_ground_state": ["The learned potential PET-OMat, first guess at the structure, which DFT may not use (9 atoms): 7 s on 4 vCPUs (AMD EPYC).", "Our DFT code, r²SCAN single point, 2 runs (9 atoms): 9 s (72 k-points, spin-polarised) and 11 s (300 k-points) on 4 vCPUs (AMD EPYC).", "Our DFT code, r²SCAN relaxation (9 atoms, 72 k-points, 6 steps): 12 s on 4 vCPUs (AMD EPYC).", "Our DFT code, r²SCAN single point with band energies, 2 runs (9 atoms, 72 k-points): 8 s (bands at 21 k-points) and 11 s (bands at 100 k-points) on 4 vCPUs (AMD EPYC).", "Together these used 3.9 vCPU-minutes."]}}